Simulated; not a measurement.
{"formula": "CaAl2O(BO3)2", "space_group": "R-3c", "property": "surface energy and band edges", "of": {"face": "(0 1 -1 8)", "termination": "O, with Al at 0.20 Å, O at 0.43 Å and O at 0.77 Å beneath it as cut"}, "method": {"name": "r²SCAN on a slab, with HSE06 for the band edges that are marked so", "program": "dft", "known_error": "In our tests on ten faces, ionisation energies were on average 0.4 eV off in HSE06 and 0.8 in r²SCAN, and up to 1.1 and 1.7 too low (MgO), and seven faces' affinities 0.3 and 0.4 eV off on average, and up to 0.9 and 1.2; the surface energy is untested."}, "notes": ["The cut parts groups that share a corner in the crystal, and leaves the bridging O on only one of them. Such a face may bond again in a way that wasn't found, and lie much lower.", "The band edges are the crystal's own, and leave out the face's states in the gap.", "The cut breaks 4.3 Al–O (1.78 Å) and 4.3 Ca–O (2.38 Å) bonds per nm², for the two new faces together.", "The slab is bare and stoichiometric. A learned potential (PET-OMat) chose its cut and starting positions, from which r²SCAN relaxed it, with its middle held. A reconstruction may have been missed.", "The remaining notes are on the crystal's structure and ground state.", "The gap in r²SCAN is typically 20 to 30% too narrow, by our tests."], "caution": "Some of these results are doubtful; see the notes after them.", "values": {"surface_energy_J_per_m2": 0.87, "ionisation_energy_eV": 7.65, "electron_affinity_eV": 2.19, "ionisation_energy_hse06_eV": 8.46, "electron_affinity_hse06_eV": 1.87, "gap_at_face_eV": 5.06, "filled_surface_states_above_valence_top_eV": 0.4, "tensile_surface_stress_averaged_over_directions_N_per_m": 1.3, "outer_atoms_move_out_from_slab_middle_A": {"O": 0.11}}, "structure": {"cell": {"a": 4.821, "c": 46.675}, "sites": [["Ca", "6b", 0, 0, 0], ["Al", "12c", 0, 0, 0.2141], ["B", "12c", 0, 0, 0.1343], ["O", "6a", 0, 0, 0.25], ["O", "36f", 0.0316, 0.4032, 0.0314]], "relaxed_in": "r²SCAN", "starting_structure": "a calculated one from the Materials Project", "slab": {"atoms": 144, "thickness_A": 20.4, "surface_cell": {"a": 4.82, "b": 19.13, "gamma": 90.0}}}, "ground_state": {"method": "r²SCAN", "program": "dft", "energy_above_hull_meV_per_atom": 20, "magnetic_order": "none"}, "notes_on_the_results": {"notes": ["Relaxing moves Al atoms by up to 1.2 Å, so the values are of a face that has rearranged, and may no longer end as it was cut.", "The surface stress isn't converged with thickness: a thinner slab gives 1.6 N/m."]}, "run_times": {"this_property": ["The learned potential PET-OMat, first guess at the structure, which DFT may not use (24 atoms): 9 s on 4 vCPUs (Intel Xeon).", "The learned potential PET-OMat, screening and relaxations of candidate slabs, 5 runs: from 1.8 min (at most 128 atoms, 1 face) to 15 min (at most 128 atoms, 14 faces) on 16 vCPUs, summing to 31 min.", "r²SCAN relaxation in a fixed cell, 4 runs (cell with vacuum): from 31 s (48 atoms, 8 k-points, 7 steps) to 75 s (144 atoms, 4 k-points, 9 steps) on 16 vCPUs (AMD EPYC), summing to 3.3 min.", "r²SCAN single point, 15 runs: from 12 s (48 atoms, 6 k-points, cell with vacuum) to 8.7 min (120 atoms, 48 k-points, cell with vacuum) on 16 vCPUs (AMD EPYC), summing to 32 min.", "r²SCAN single point, 3 runs (24 atoms): from 20 s (70 k-points) to 27 s (80 k-points) on 4 vCPUs (AMD EPYC), summing to 69 s.", "r²SCAN single point with band energies, 2 runs (cell with vacuum): 1.9 min (96 atoms, 15 k-points, bands at 29 k-points) and 2.2 min (144 atoms, 10 k-points, bands at 13 k-points) on 16 vCPUs (AMD EPYC).", "r²SCAN single point with band energies, 2 runs (24 atoms, bands at 1 k-point): 7 s (16 k-points) and 7 s (25 k-points) on 4 vCPUs (AMD EPYC).", "HSE06 single point (24 atoms, 16 k-points): 8 s on 16 vCPUs (AMD EPYC).", "HSE06 single point (96 atoms, 3 k-points, cell with vacuum): 13 min on 32 vCPUs (AMD EPYC).", "HSE06 single point (48 atoms, 6 k-points, cell with vacuum): 8.0 min on 16 vCPUs (AMD EPYC).", "Together these used 28 vCPU-hours.", "These runs were for 5 cuts of its faces together."]}}